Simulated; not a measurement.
{"formula": "Rh4Sn3Te", "space_group": "Pm", "property": "optical response and colour of a metal", "method": {"name": "r²SCAN", "program": "dft", "known_error": "In our tests on 21 metals, its reflectance near 633 nm missed the measured one by 4 percentage points in the median, but by 19 to 28 in copper, TiN and AuAl₂, and in an earlier test by 38 in VN."}, "notes": ["The spectrum is that of independent particles, without local fields or spin–orbit coupling. The free electrons' damping isn't calculated, but taken as 0.1 eV. The transitions between bands are smeared by 0.1 eV, and their lifetimes, which would smooth peaks and dips, are left out.", "A reflectance is a flat surface's at normal incidence, and the colour is that of its mirror reflection in daylight. They and ε are means over polarisations. The film is free-standing and has that mean ε, and the sunlight is AM1.5G. The sphere is far smaller than the wavelength, and a value for a range is a mean over photon energy.", "The lowest plasmon is taken as the first energy at which ε₁ rises through zero with an ε₂ under 2, or under 5 if that zero is sharp. The strongest peak of energy loss can lie far higher. Over 8 eV ε₁ often grazes zero, so the plasmon can be many eV wide, and another zero could have counted. Its energy hasn't been tested against measurement."], "values": {"unscreened_plasma_energy_of_free_electrons_eV": 3.28, "least_unscreened_plasma_energy_over_polarisations_eV": 2.2, "polarisation_of_plasmon_and_onset": "in the direction in which the crystal conducts best", "lowest_plasmon_eV": 17.78, "interband_onset_eV": null, "reflectance_percent": {"450 nm": 48, "550 nm": 51, "633 nm": 53, "650 nm": 53}, "permittivity_at_633_nm": {"ε1": 5.3, "ε2": 23}, "interband_ε2": {"0.5 eV": 20, "0.75 eV": 21, "1 eV": 27, "1.25 eV": 27, "1.5 eV": 22, "2 eV": 22, "3 eV": 15, "5 eV": 11}, "colour_CIELAB": {"L*": 77, "a*": 1, "b*": 4, "C*": 4}, "sunlight_absorbed_by_an_opaque_piece_percent": 48, "daylight_through_a_10_nm_film_percent": 25, "width_of_hyperbolic_range_eV": 0.0, "absorption_of_a_small_sphere_in_water_um2_per_um3": {"400 to 700 nm": 13, "700 to 1350 nm": 3.9}, "mean_interband_ε2_from_800_to_2500_nm": 24}, "structure": {"cell": {"a": 5.849, "b": 3.893, "c": 6.553, "beta": 90.08}, "sites": [["Rh", "1a", 0, 0, 0], ["Rh", "1a", 0.4935, 0, 0.0922], ["Rh", "1b", 0.0127, 0.5, 0.5851], ["Rh", "1b", 0.5066, 0.5, 0.495], ["Sn", "1a", 0.3087, 0, 0.7085], ["Sn", "1a", 0.7959, 0, 0.3884], ["Sn", "1b", 0.7023, 0.5, 0.8783], ["Te", "1b", 0.1999, 0.5, 0.2101]], "relaxed_in": "r²SCAN", "starting_structure": "a guess, made by putting other elements into another crystal's structure, and relaxing or resizing it with learned potentials"}, "ground_state": {"method": "r²SCAN", "program": "dft", "energy_above_hull_meV_per_atom": 0, "magnetic_order": "none"}, "notes_on_the_results": {"notes": ["The free electrons' plasma energy is 3.28 eV (4.4 along b, 2.8 nearly perpendicular to the ab plane and 2.2 at 5° from a). The plasmon is given for light polarised in the direction in which the crystal conducts best. That polarisation's ε₁ first rises through zero at 0.70 eV, but with an ε₂ of 37 that is too damped to count as a plasmon. The lowest zero that is sharp, or has little loss, is the plasmon at 17.78 eV.", "Up to 8 eV, the mean ε₂ of the transitions between bands has a local peak of 28 at 1.2 eV. For light polarised in the direction in which the crystal conducts best, the ε₂ of the transitions between bands is already over 1 at 0.3 eV, the lowest energy that is looked at, so no onset is given. A clear window, in which it stays under 1 just above the plasmon, is looked for only where the plasmon lies under 5 eV.", "At 633 nm, by axis, ε is −1.8 + 19i along b, 2.9 + 32i at 10° from c and 15 + 16i nearly perpendicular to the bc plane. Depending on the polarisation, the reflectance runs from 45 to 60%, a contrast of 15 points.", "The absorption of a small sphere of it in water has no strong, clear peak between 0.5 and 5 eV, but rises to 45 μm² per μm³ by 5 eV. The sphere's plasmon needs ε₁ near −3.5 and a small ε₂.", "From 1.12 eV to 2.48 eV, ε₁ is negative for one polarisation and positive for another, and that is the widest of several such stretches. But to count as hyperbolic it has to be larger in size than ε₂ in both, and no such range is 0.05 eV wide. Within that stretch it comes nearest at 1.36 eV, where ε is −11 + 30i along b and 19 + 19i at 38° from a."]}, "run_times": {"this_property": ["r²SCAN single point with independent-particle optics (8 atoms, 400 k-points, 64 empty bands, k·p interpolation between the k-points): 25 min on 16 vCPUs (AMD EPYC)."]}}